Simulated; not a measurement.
{"formula": "Yb2SnGe2", "space_group": "P4/mbm", "property": "plasma frequency and Fermi velocity", "method": {"name": "r²SCAN", "program": "The DFT code and BoltzTraP2 26.3.1", "known_error": "In our tests on 28 metals, its plasma frequencies missed the measured ones by 13% in the median and were mostly too high, most of all in the magnets Fe and FeSn, at 1.7 and 2.6 times the measured."}, "notes": ["BoltzTraP2 interpolated the bands from 588 irreducible k-points. The sums over the Fermi surface are at 300 K, without spin–orbit coupling. The plasma frequency is Drude's, unscreened. All electrons are taken to have one mean free path λ, which isn't calculated. Correlations that make electrons heavier are left out.", "The remaining notes are on the crystal's structure and ground state.", "r²SCAN binds trivalent Yb too weakly, by about 0.6 eV for each Yb atom beyond its usual error, and divalent YbCl₂ by 0.4, in our tests against measurement. It also puts Yb's filled 4f levels too high, which narrows the gap of a compound of divalent Yb or closes it."], "caution": "The crystal's structure or ground state is in some doubt; see the notes after the results.", "values": {"plasma_frequency_eV": 2.86, "rms_fermi_velocity_1e5_m_per_s": 3.19, "resistivity_times_mean_free_path_1e-16_ohm_m2": 20.6, "lowest_plasma_frequency_eV": 2.44, "highest_plasma_frequency_eV": 3.05, "resistivity_times_mean_free_path_along_best_axis_1e-16_ohm_m2": 19.1, "resistivity_times_mean_free_path_along_worst_axis_1e-16_ohm_m2": 24.4}, "structure": {"cell": {"a": 7.359, "c": 4.28}, "sites": [["Yb", "4g", 0.1772, 0.6772, 0], ["Sn", "2b", 0, 0, 0.5], ["Ge", "4h", 0.3801, 0.8801, 0.5]], "relaxed_in": "r²SCAN", "starting_structure": "a calculated one from the Materials Project"}, "ground_state": {"method": "r²SCAN", "program": "dft", "energy_above_hull_meV_per_atom": 0, "magnetic_order": "none"}, "notes_on_the_results": {"notes": ["The plasma frequency is 3.05 eV in the ab plane and 2.44 along c, with a root mean square of 2.86. On their own k-mesh, these sums have 0.71 states per eV and atom at the Fermi level.", "The resistivity times λ is 19.1 × 10⁻¹⁶ Ω m² in the ab plane and 24.4 along c, with a harmonic mean of 20.6.", "The remaining notes are on the crystal's structure and ground state.", "Spin–orbit coupling takes the ground state's density of states at the Fermi level from 0.74 to 1.96 per eV per atom. So large a change may come from a sharp peak, and is then unreliable."]}, "run_times": {"this_property": ["r²SCAN single point with band energies (10 atoms, 192 k-points, bands at 48 k-points): 36 s on 4 vCPUs (AMD EPYC).", "r²SCAN single point with band energies, 6 runs (10 atoms, 192 k-points): from 15 s (bands at 100 k-points) to 47 s (bands at 588 k-points) on 16 vCPUs (AMD EPYC), summing to 3.0 min.", "BoltzTraP2, band interpolation and Boltzmann transport, 4 runs (10 atoms, 32 bands): from 11 s (48 irreducible k-points) to 17 s (588 irreducible k-points) on 4 vCPUs (Intel Xeon), summing to 54 s.", "Together these used 54 vCPU-minutes."]}}